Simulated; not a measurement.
{"property": "binding energies and charge levels of a defect pair", "host": "wurtzite GaN", "formula": "GaN", "space_group": "P6_3mc", "defect": "Fe on a site of Ga next to an interstitial Li", "symbol": "Fe_Ga–Li_i", "method": "The defects' values and the gaps are calculated by DFT, and not measured. The main ones are the hybrid HSE06's, with r²SCAN's beside them where those were obtained. The program is the DFT code, a plane-wave PAW code, at 420 eV, with one mean-value k-point in each supercell. In every functional the cell is held at r²SCAN's lattice, and the host's sites and the distances between them are r²SCAN's. At each charge r²SCAN relaxed many starts in the small cell (sites, bonds made or broken, spins and random moves), and the best of those in the main cell. HSE06 then relaxed the best few at the charges that might be stable, with further starts where a carrier might settle on one atom. Charged cells have Kumagai and Oba's correction (Phys. Rev. B 89, 195205), by our own code, with the static permittivity. Band edges are the perfect crystal's in the same functional, a hybrid's from a coarse mesh plus r²SCAN's change to a fine one, and they aren't shifted to the measured gap. As a check of the size, r²SCAN's lowest structures were relaxed again in the large cell. There is no spin–orbit coupling, dispersion term or vibrational energy. Each run's spin is collinear and fixed. Open shells with no net spin were tried only on dangling bonds in a covalent crystal, or where some moments had turned over by themselves. Holes on separate anions were mostly tried only with parallel spins, so their net spin is undecided.", "known_error": "Against 60 measured levels of pairs, most of them in Si and none a deep one in an oxide, this method's HSE06 missed by 0.09 eV on average and by at most 0.42, so close levels or spins may be in the wrong order, and 14 of the 60 came out metastable or at or beyond a band's edge. Against 18 measured binding energies HSE06 missed by 0.21 eV on average and by at most 0.74, nearly always binding too strongly. Other functionals' values weren't checked against measurements. Levels in wide-gap oxides and nitrides are probably less sure, since they move with the share of exact exchange. The large cell moved about 95% of r²SCAN's levels and bindings by 0.09 eV or less, though it tends to move a layered host's further. Searching 61 defects again, with three times the random moves, found a lower state in HSE06 for 5 of them, by 0.2 to 0.5 eV, and at 7 of 183 stable charges.", "definitions": "The two parts are nearest neighbours of their kinds of site, and an interstitial lies beside its partner or on an atom beside it. A binding energy is the separate parts' energy less the pair's, so it's positive where they attract. At a fixed charge the parts share it in the cheapest way that their counted states allow, which may leave a hole (h⁺) or an electron (e⁻) to the crystal. At a given Fermi level each has its own stable charge, and electrons come and go at that level. A neutral defect is the lowest of its neutral state and its charged ones with their carriers given to the crystal, at the band's edge or self-trapped. Each charge has the lowest sites, shape and spin that were found for it, so a level may join states on unlike sites. Levels are thermodynamic. Stable charges, structures and unlabelled values are HSE06's. A level at or just beyond an edge is of a localised state, and may lie inside the real gap, above all where HSE06's is too narrow. Another functional's values are for the same charges, from its own valence band, and may lie outside its own gap. They're left out where no such state was obtained in it, or its lowest isn't counted. A state isn't counted if a carrier has over 30% of its weight spread on the far half of the atoms, so shallow, hydrogen-like levels are missing, and such a donor or acceptor shows as charged across the gap. Nor is one in which the host breaks down at an extreme charge, by joining its anions with more holes than the parts bring or by further atoms leaving their sites, though most that have a milder charge's shape do count, as do most pairs with v_O at +2. Such states weren't searched in full. A state's energy is its cell's less the perfect cell's, with its electrons exchanged at the valence band's top and no reservoir for its atoms. Its nearest atoms are in Å from its middle. An atom's moment is the spin in its share of the cell, which can be a neighbour's dangling bond's. A small v is a vacancy.", "notes_with_values_in_HSE06_unless_they_name_another_method": [], "band_gap_eV": {"HSE06": 3.2, "r2SCAN": 2.35}, "binding_energies": {"at_fixed_charge": [{"reaction": "Fe_Ga(0) + Li_i(+1) → Fe_Ga–Li_i(+1)", "binding_eV": {"HSE06": 0.04, "r2SCAN": 0.06, "r2SCAN_in_the_large_cell": 0.06}}, {"reaction": "Fe_Ga(-1) + Li_i(+1) → Fe_Ga–Li_i(0)", "binding_eV": {"HSE06": 0.79, "r2SCAN": 0.82, "r2SCAN_in_the_large_cell": 0.82}}], "by_fermi_level_in_HSE06": [{"fermi_level": "the valence band's top", "reaction": "Fe_Ga(0) + Li_i(+1) → Fe_Ga–Li_i(+1)", "binding_eV": {"HSE06": 0.04}}, {"fermi_level": "mid-gap", "reaction": "Fe_Ga(0) + Li_i(+1) → Fe_Ga–Li_i(+1)", "binding_eV": {"HSE06": 0.04}}, {"fermi_level": "the conduction band's bottom", "reaction": "Fe_Ga(-1) + Li_i(+1) → Fe_Ga–Li_i(0)", "binding_eV": {"HSE06": 0.79}}], "between_neutral_defects_in_HSE06": {"binding_eV": {"HSE06": 1.24}, "with_their_carriers_in_the_crystal": ["Li_i(+1)"]}}, "stable_charges_in_HSE06": [1, 0], "charge_transition_levels": [{"transition": "(+1/0)", "above_valence_band_eV": {"HSE06": 2.0, "r2SCAN": 1.75, "r2SCAN_in_the_large_cell": 1.76}, "below_conduction_band_in_HSE06_eV": 1.19}], "parts_alone": {"Fe_Ga": {"stable_charges_in_HSE06": [0, -1], "charge_transition_levels": [{"transition": "(0/-1)", "above_valence_band_eV": {"HSE06": 2.75, "r2SCAN": 2.51, "r2SCAN_in_the_large_cell": 2.51}, "below_conduction_band_in_HSE06_eV": 0.45}]}, "Li_i": {"stable_charges_in_HSE06": [1], "charge_transition_levels": []}}, "states": [{"method": "HSE06", "charge": 4, "stable_for_fermi_levels_eV": null, "net_spin_μB": 2, "structure": "One Fe lies on a 4-fold site of Ga, with 4 N at 1.77 to 1.79 Å. One Li lies between the sites, with 5 N at 1.95 to 2.53 Å and 6 Ga at 2.32 to 2.46 Å. Those two atoms are 3.88 Å apart. Its largest moments, in μB, are 2.33 on Fe.", "energy_eV": {"HSE06": -898.253}, "of_which_Kumagai_Oba_correction_eV": 2.64}, {"method": "HSE06", "charge": 3, "stable_for_fermi_levels_eV": null, "net_spin_μB": 3, "structure": "One Fe lies on a 4-fold site of Ga, with 4 N at 1.86 to 1.92 Å. One Li lies between the sites, with 3 N at 1.94 to 1.98 Å and 6 Ga at 2.32 to 2.41 Å. Those two atoms are 3.89 Å apart. Its largest moments, in μB, are 3.43 on Fe, 0.12 on N, -0.11 on N and -0.10 on N.", "energy_eV": {"HSE06": -899.432}, "of_which_Kumagai_Oba_correction_eV": 1.515}, {"method": "HSE06", "charge": 2, "stable_for_fermi_levels_eV": null, "net_spin_μB": 4, "structure": "One Fe lies on a 4-fold site of Ga, with 4 N at 1.92 to 1.96 Å. One Li lies between the sites, with 3 N at 1.94 to 1.95 Å and 6 Ga at 2.31 to 2.41 Å. Those two atoms are 3.92 Å apart. Its largest moments, in μB, are 3.88 on Fe, 0.13 on N, -0.11 on N, 0.11 on N and 0.10 on N.", "energy_eV": {"HSE06": -900.182}, "of_which_Kumagai_Oba_correction_eV": 0.712}, {"method": "HSE06", "charge": 1, "stable_for_fermi_levels_eV": [0.0, 2.0], "net_spin_μB": 5, "structure": "One Li lies between the sites, with 3 N at 1.93 to 1.94 Å and 6 Ga at 2.31 to 2.40 Å. One Fe lies on a 4-fold site of Ga, with 4 N at 1.96 to 1.99 Å. Those two atoms are 3.92 Å apart. Its largest moments, in μB, are 4.13 on Fe, 0.17 on N, 0.17 on N, 0.17 on N and 0.14 on N.", "energy_eV": {"HSE06": -900.55}, "of_which_Kumagai_Oba_correction_eV": 0.215, "nearest_atoms": ["Li -1.59 -0.92 -0.69", "Fe 1.59 0.92 0.69", "N -0.04 -0.02 0.03", "N -3.14 -0.01 0.04", "N -1.58 -2.72 0.04", "N 1.60 2.77 0.05", "N 3.20 0.00 0.05", "N 1.60 0.92 2.65", "Ga -3.25 0.06 -1.97", "Ga -1.58 -2.85 -1.97", "Ga 0.09 0.05 -1.97", "Ga -3.24 -1.87 0.75", "Ga 0.07 -1.87 0.75", "Ga -1.58 1.00 0.75", "N -3.15 -1.82 -2.52", "N -1.58 0.91 -2.52", "N 0.00 -1.83 -2.52"], "next_state_found": {"method": "HSE06", "higher_by_eV": {"HSE06": 0.03}, "net_spin_μB": 5, "structure": "One Fe lies on a 4-fold site of Ga, with 4 N at 1.93 to 2.01 Å and 1 Li at 2.41 Å. One Li lies between the sites, with 3 N at 1.94 to 1.95 Å, 5 Ga at 2.32 to 2.40 Å and 1 Fe at 2.41 Å. Those two atoms are 2.41 Å apart. Its largest moments, in μB, are 4.11 on Fe, 0.18 on N, 0.18 on N, 0.16 on N and 0.16 on N."}}, {"method": "HSE06", "charge": 0, "stable_for_fermi_levels_eV": [2.0, 3.2], "net_spin_μB": 4, "structure": "One Fe lies on a 4-fold site of Ga, with 4 N at 1.97 to 2.15 Å and 1 Li at 2.33 Å. One Li lies between the sites, with 3 N at 1.89 to 1.98 Å, 1 Fe at 2.33 Å and 5 Ga at 2.34 to 2.45 Å. Those two atoms are 2.33 Å apart. Its largest moments, in μB, are 3.60 on Fe.", "energy_eV": {"HSE06": -898.546}, "of_which_Kumagai_Oba_correction_eV": 0, "nearest_atoms": ["Fe -0.82 -0.47 0.68", "Li 0.82 0.47 -0.68", "N 0.99 -1.32 -0.12", "N -0.65 1.52 -0.12", "N -2.37 -1.37 -0.13", "N -0.67 -0.39 2.64", "N 2.46 1.42 -0.09", "Ga -0.74 1.51 -2.09", "Ga 0.93 -1.40 -2.09", "Ga 2.57 -0.46 0.61", "Ga 0.89 2.45 0.61", "Ga 2.55 1.47 -2.09", "N -0.66 -0.38 -2.65"], "next_state_found": {"method": "HSE06", "higher_by_eV": {"HSE06": 0.05}, "net_spin_μB": 4, "structure": "One Li lies between the sites, with 4 N at 1.92 to 2.50 Å, 1 Fe at 2.30 Å and 5 Ga at 2.32 to 2.49 Å. One Fe lies on a 4-fold site of Ga, with 4 N at 1.93 to 2.18 Å and 1 Li at 2.30 Å. Those two atoms are 2.30 Å apart. Its largest moments, in μB, are 3.58 on Fe."}}], "search": {"charges_tried": [-1, 0, 1, 2, 3, 4, 5], "r2SCAN_relaxations_in_the_small_cell": 397, "r2SCAN_relaxations_in_the_main_cell": 48, "HSE06_relaxations": 15}, "host_crystal": {"lattice": "relaxed in r²SCAN", "primitive_cell_Å": ["3.1830 0.0000 0.0000", "-1.5915 2.7566 0.0000", "0.0000 0.0000 5.1833"], "atoms_Å": ["Ga 0.0000 1.8377 0.0001", "Ga 1.5915 0.9189 2.5917", "N 0.0000 1.8377 1.9530", "N 1.5915 0.9189 4.5447"], "static_permittivity_in_r2SCAN_xx_yy_zz": [9.6, 9.6, 10.6], "supercells": {"small": {"atoms": 72, "nearest_image_Å": 9.9}, "main": {"atoms": 156, "nearest_image_Å": 12.6, "matrix": [[3, -1, 1], [-2, -3, 2], [1, -2, -2]], "k_point": [0.23, 0.27, 0.25]}, "large": {"atoms": 312, "nearest_image_Å": 16.4}}}, "run_times": ["search of many r²SCAN relaxations, four at a time, in the small cell, 10 runs (72 to 73 atoms): 1,203 to 2,858 s each on 16 vCPUs (AMD EPYC, Intel Xeon).", "r²SCAN relaxation, in the main cell, 49 runs: 49 to 398 s each on 8 vCPUs (AMD EPYC, Intel Xeon).", "HSE06 band edges, in the primitive cell (4 atoms): 11 s on 32 vCPUs (AMD EPYC).", "r²SCAN band edges, in the primitive cell, 2 runs (4 atoms): 6 to 9 s each on 32 vCPUs (AMD EPYC).", "HSE06 relaxation, in the main cell, 16 runs: 6 to 23 s each on one H100.", "r²SCAN relaxation, in the large cell: 58 s on 32 vCPUs (AMD EPYC).", "r²SCAN relaxation, in the large cell, 2 runs: 9 s each on one H100."]}